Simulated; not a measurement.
{"material": "amorphous SiO₂/largely crystalline HfO₂ with an oxide layer of 50% Rb and 50% Sr, at 10.9×10¹⁴ cations/cm²", "family": "thinner and thicker dipole layers between amorphous silica and largely crystalline hafnia", "design": {"dopant": "Rb", "codopant": "Sr", "share": 50, "cations": 12}, "added_cations_1e14_per_cm2": {"Rb": 5.44, "Sr": 5.44}, "method": "Learned potentials made this structure. NEP89 quenched the two films, and PET-MAD relaxed them, and then, with every mass set to 25 u, melted the middle of the stack at 5000 K, held it at 3200 K for 4.5 ps, cooled it to 1400 K in 9 ps and then to 100 K, and relaxed it. r²SCAN at 500 eV (PAW, Γ point, dipole correction) then relaxed it for up to 12 steps, towards 0.12 eV/Å. Atoms tagged 0 stayed where the potentials put them, and those tagged 2 moved as one body. The undoped stacks' and crystalline oxides' values were calculated beforehand in the DFT code, with the same PAW files. A threshold shift is the vacuum step of a blank, which is the same stack with a layer of HfO₂, less this stack's. The blank's layer has as many cations as this one. What HSE06 adds to the blank is taken from a blank with eight. No cell was tested for whether bonds still join the silica to the hafnia.", "check_against_measurements": "At this dose the method failed its check. With La, Al and Y, mean shifts from the blank were 0.37 V off, where predicting no shift gives 0.29, though the three came out in the measured order. From the stack with no layer, which wasn't the check's zero, they were 0.20 V off. The measured values were interpolated or scaled from other doses, and the other elements and quantities are unchecked at this one. No measured shift was compared for Rb. Measured with Sr alone, in other stacks: the most negative of five caps of unknown dose (Kirsch et al., Applied Physics Letters, 2008), whose shifts were 0.25 to 0.6 V in size (Sivasubramani et al., VLSI Symposium 2007).", "limits": "There is no silicon channel, gate metal or fixed charge, and the layer was put at the interface by hand. The potentials have no explicit long-range electrostatics. PET-MAD's energies favour large dipoles more than r²SCAN's do, so it probably exaggerates differences between layers. The slab's free faces can set its gap. The melt's height is fixed by an assumed volume for each oxide, which the added thickness mostly repeats.", "note": "This is one small glass. Its step scatters from glass to glass by 0.6 to 1.2 V, depending on the layer, so only the mean of many is a prediction. A state's shares are as the DFT code divides it among the atoms, and another division would give other shares.", "zero_of_the_shifts": "The blank only adds HfO₂ to HfO₂, which should shift nothing, yet its vacuum step lies 0.41 ± 0.05 V from that of the stack with no layer, for an unknown cause. So the zero of these shifts is unsure by about that much, and those from the blank were mostly more negative than the measured ones.", "threshold_shift_of_all_cells_V": {"mean": -2.36, "standard_error": 0.113, "cells": 120, "mean_from_the_stack_with_no_layer": -1.944}, "r2SCAN": {"vacuum_step_hafnia_less_silica_eV": 0.549, "slab_gap_eV": 3.634, "highest_filled_state_shares": {"O": 0.95, "Si": 0.02, "Hf": 0.01, "Sr": 0.02, "Rb": 0.01}, "lowest_empty_state_shares": {"O": 0.52, "Si": 0.1, "Hf": 0.01, "Sr": 0.14, "Rb": 0.24}, "threshold_shift_V": -1.646, "largest_force_left_eV_per_angstrom": 0.097, "dopants": {"Rb": {"effective_coordination_number": 5.62, "oxygen_bond_angstrom": 2.97, "share_of_its_oxygens_on_Si": 0.62, "share_of_its_oxygens_on_Hf": 0.46}, "Sr": {"effective_coordination_number": 4.76, "oxygen_bond_angstrom": 2.491, "share_of_its_oxygens_on_Si": 0.52, "share_of_its_oxygens_on_Hf": 0.48}}, "Si_O_Si_bridges": 42, "oxygens_on_one_Si": 12, "O_O_bonds": 0}, "structure_from_the_learned_potentials": {"cell_angstrom": [10.5, 10.5, 31.0], "elements": "O O Si O Si Si Si O O O O Si O O O O O O O Si O Si O Si O Si Si O O Si O Si O O O O O Si O O Si O Si Si O O Si O O O O Si Si O O O Si O Si O O O O O O O O Si O Si Si O O O O O Hf O O Hf Hf Hf O O Hf O O O O O Hf O O Hf Hf Hf Hf O O O O O Hf O Hf O O O Hf O O O O O O O Hf Hf Hf Hf Hf O Hf Hf O O O O O O Hf O O Hf O O O Hf O O Hf O O O O Sr Rb Sr Rb O Rb Sr Sr Sr Rb Rb O O O O Sr O Rb O O", "tags": "101011100100100101101010100100100100001110111010000001001110011101100010112121111111211222211212121111211221211222221111112121111111211112211111111111111111111111111", "positions_angstrom": [[3.572, 1.044, 9.875], [4.858, 1.587, 7.621], [5.066, 6.944, 9.482], [4.294, 5.002, 6.699], [0.359, 2.724, 11.402], [5.308, 3.841, 13.705], [6.425, 1.089, 14.454], [9.667, 4.363, 6.104], [8.791, 8.791, 8.247], [4.326, 3.331, 11.038], [9.619, 6.216, 7.767], [8.195, 3.984, 6.725], [4.684, 5.792, 10.568], [8.882, 0.385, 5.153], [7.023, 5.058, 6.368], [9.627, 3.451, 10.56], [2.601, 3.229, 5.888], [6.01, 4.74, 12.529], [6.767, 3.639, 10.298], [2.325, 1.642, 5.989], [7.946, 0.678, 14.124], [7.65, 1.052, 5.998], [9.765, 8.673, 13.931], [9.894, 7.629, 8.504], [1.069, 1.526, 10.52], [5.708, 5.776, 6.956], [1.197, 8.036, 6.228], [1.052, 6.681, 14.554], [0.794, 8.129, 7.825], [0.125, 5.529, 6.673], [5.723, 8.196, 10.21], [8.999, 10.402, 8.253], [2.305, 1.253, 7.592], [3.658, 3.928, 13.438], [0.942, 1.291, 5.246], [7.701, 0.554, 7.55], [5.988, 5.991, 8.544], [3.509, 1.893, 8.498], [2.933, 1.582, 12.366], [8.018, 8.022, 11.524], [3.091, 3.175, 12.11], [0.524, 9.231, 5.375], [6.424, 8.552, 11.703], [2.386, 0.676, 11.058], [8.91, 6.519, 15.22], [8.339, 3.732, 8.321], [10.058, 7.097, 14.172], [3.242, 3.494, 8.508], [4.696, 9.592, 7.064], [5.389, 7.23, 6.295], [7.774, 2.646, 5.946], [4.857, 0.524, 6.363], [4.173, 8.086, 6.972], [8.275, 5.645, 10.425], [3.883, 7.493, 8.466], [3.593, 0.827, 5.38], [8.325, 4.128, 9.889], [6.658, 10.131, 11.698], [9.045, 6.84, 11.231], [1.544, 5.079, 7.333], [6.196, 0.616, 5.465], [5.613, 4.478, 15.114], [9.764, 6.35, 12.589], [10.128, 7.384, 10.104], [0.556, 6.672, 5.607], [8.874, 0.436, 9.744], [1.657, 3.792, 11.636], [10.387, 0.167, 5.732], [2.803, 8.039, 6.112], [2.924, 4.26, 7.103], [5.502, 4.448, 11.026], [10.269, 0.291, 7.343], [5.044, 2.81, 22.603], [8.576, 1.083, 23.0], [6.141, 4.57, 24.024], [7.538, 2.78, 21.342], [1.866, 6.316, 25.001], [5.229, 6.359, 22.24], [3.022, 1.066, 21.235], [1.593, 6.364, 21.156], [6.221, 6.184, 20.317], [5.062, 3.106, 16.651], [5.36, 4.394, 20.236], [8.589, 8.158, 23.032], [9.552, 1.068, 24.778], [7.767, 4.919, 19.553], [0.44, 0.84, 21.379], [6.14, 1.069, 24.031], [8.338, 2.817, 25.125], [3.196, 8.068, 24.962], [7.029, 6.322, 23.406], [7.582, 9.073, 17.15], [2.068, 9.496, 19.299], [1.867, 9.813, 25.004], [4.1, 8.094, 23.079], [7.03, 2.819, 23.406], [1.458, 2.728, 21.168], [8.336, 6.312, 25.121], [0.631, 4.566, 21.723], [0.558, 8.214, 21.597], [9.326, 9.701, 19.746], [3.203, 8.038, 21.18], [9.553, 4.568, 24.766], [6.928, 3.773, 17.492], [6.718, 3.08, 19.348], [3.192, 1.066, 24.952], [0.115, 2.81, 24.062], [7.823, 6.339, 21.61], [7.03, 9.82, 23.409], [8.576, 4.462, 23.024], [2.654, 6.368, 23.131], [8.335, 9.814, 25.131], [0.114, 6.315, 24.065], [0.114, 9.814, 24.074], [6.139, 8.07, 24.032], [0.827, 4.563, 25.838], [4.038, 4.524, 23.035], [4.094, 1.066, 23.073], [7.109, 9.595, 18.938], [9.184, 4.588, 21.056], [3.568, 4.557, 19.163], [5.016, 6.623, 18.793], [9.552, 8.068, 24.774], [9.062, 8.078, 20.993], [3.194, 4.57, 24.95], [5.103, 9.525, 19.045], [4.89, 2.601, 18.638], [2.636, 9.76, 23.149], [7.576, 1.17, 19.205], [2.347, 6.318, 19.257], [3.61, 8.168, 18.77], [5.062, 9.825, 22.586], [0.826, 1.068, 25.848], [8.894, 1.003, 20.914], [7.506, 7.673, 19.531], [3.228, 8.712, 16.947], [9.91, 2.819, 20.312], [1.865, 2.815, 24.999], [0.825, 8.062, 25.846], [7.546, 9.829, 21.408], [1.796, 9.796, 21.219], [3.045, 4.706, 21.255], [10.072, 6.346, 20.294], [2.554, 2.848, 23.094], [5.846, 2.332, 13.454], [6.436, 0.971, 9.894], [8.519, 3.962, 13.824], [7.379, 8.754, 14.722], [2.106, 7.059, 11.708], [3.737, 4.612, 17.196], [0.306, 8.12, 17.456], [7.571, 6.112, 17.289], [3.252, 10.417, 14.858], [3.305, 0.913, 18.508], [8.916, 1.334, 16.732], [1.599, 4.081, 15.587], [5.778, 7.83, 12.944], [2.175, 3.07, 19.346], [6.415, 1.778, 15.911], [5.452, 10.32, 14.456], [9.3, 10.416, 12.219], [2.158, 9.716, 11.519], [3.895, 6.765, 15.066], [10.289, 2.183, 12.764], [3.544, 1.846, 16.197]]}, "structure_after_r2SCAN": {"cell_angstrom": [10.5, 10.5, 31.0], "elements": "O O Si O Si Si Si O O O O Si O O O O O O O Si O Si O Si O Si Si O O Si O Si O O O O O Si O O Si O Si Si O O Si O O O O Si Si O O O Si O Si O O O O O O O O Si O Si Si O O O O O Hf O O Hf Hf Hf O O Hf O O O O O Hf O O Hf Hf Hf Hf O O O O O Hf O Hf O O O Hf O O O O O O O Hf Hf Hf Hf Hf O Hf Hf O O O O O O Hf O O Hf O O O Hf O O Hf O O O O Sr Rb Sr Rb O Rb Sr Sr Sr Rb Rb O O O O Sr O Rb O O", "tags": "101011100100100101101010100100100100001110111010000001001110011101100010112121111111211222211212121111211221211222221111112121111111211112211111111111111111111111111", "positions_angstrom": [[3.559, 1.038, 9.861], [4.858, 1.587, 7.621], [5.063, 6.946, 9.49], [4.294, 5.002, 6.699], [0.335, 2.8, 11.381], [5.277, 3.847, 13.704], [6.483, 1.192, 14.521], [9.667, 4.363, 6.104], [8.791, 8.791, 8.247], [4.282, 3.33, 11.036], [9.619, 6.216, 7.767], [8.195, 3.984, 6.725], [4.649, 5.789, 10.551], [8.882, 0.385, 5.153], [7.023, 5.058, 6.368], [9.594, 3.521, 10.554], [2.601, 3.229, 5.888], [5.974, 4.734, 12.512], [6.724, 3.673, 10.262], [2.325, 1.642, 5.989], [7.98, 0.757, 14.124], [7.65, 1.052, 5.998], [9.822, 8.728, 13.888], [9.894, 7.629, 8.504], [1.058, 1.666, 10.425], [5.708, 5.776, 6.956], [1.197, 8.036, 6.228], [1.074, 6.693, 14.526], [0.794, 8.129, 7.825], [0.125, 5.529, 6.673], [5.721, 8.185, 10.236], [8.999, 10.402, 8.253], [2.305, 1.253, 7.592], [3.626, 3.89, 13.452], [0.942, 1.291, 5.246], [7.701, 0.554, 7.55], [5.988, 5.991, 8.544], [3.509, 1.893, 8.498], [2.855, 1.574, 12.316], [8.042, 8.086, 11.47], [3.046, 3.172, 12.112], [0.524, 9.231, 5.375], [6.456, 8.578, 11.718], [2.298, 0.718, 10.984], [8.943, 6.65, 15.255], [8.339, 3.732, 8.321], [10.087, 7.159, 14.177], [3.242, 3.494, 8.508], [4.696, 9.592, 7.064], [5.389, 7.23, 6.295], [7.774, 2.646, 5.946], [4.857, 0.524, 6.363], [4.173, 8.086, 6.972], [8.223, 5.691, 10.425], [3.883, 7.493, 8.466], [3.593, 0.827, 5.38], [8.286, 4.175, 9.886], [6.647, 10.161, 11.712], [9.037, 6.866, 11.235], [1.544, 5.079, 7.333], [6.196, 0.616, 5.465], [5.6, 4.563, 15.066], [9.731, 6.386, 12.603], [10.129, 7.367, 10.094], [0.556, 6.672, 5.607], [8.874, 0.444, 9.738], [1.636, 3.849, 11.646], [10.387, 0.167, 5.732], [2.803, 8.039, 6.112], [2.924, 4.26, 7.103], [5.455, 4.444, 11.021], [10.269, 0.291, 7.343], [5.248, 3.205, 22.68], [8.77, 1.477, 23.075], [6.338, 4.967, 24.103], [7.75, 3.16, 21.401], [2.063, 6.714, 25.08], [5.436, 6.753, 22.309], [3.202, 1.451, 21.323], [1.789, 6.744, 21.262], [6.431, 6.537, 20.404], [5.233, 3.345, 16.748], [5.588, 4.747, 20.305], [8.765, 8.536, 23.114], [9.748, 1.465, 24.858], [7.98, 5.286, 19.599], [0.625, 1.209, 21.453], [6.336, 1.467, 24.11], [8.534, 3.215, 25.204], [3.392, 8.465, 25.041], [7.226, 6.719, 23.485], [7.783, 9.413, 17.206], [2.256, 9.854, 19.391], [2.063, 10.211, 25.083], [4.303, 8.492, 23.169], [7.226, 3.216, 23.485], [1.652, 3.113, 21.261], [8.532, 6.709, 25.2], [0.829, 4.956, 21.83], [0.738, 8.599, 21.703], [9.512, 10.054, 19.816], [3.393, 8.421, 21.261], [9.75, 4.965, 24.845], [7.114, 4.082, 17.504], [6.954, 3.435, 19.403], [3.388, 1.463, 25.031], [0.311, 3.207, 24.142], [8.029, 6.702, 21.684], [7.226, 10.217, 23.488], [8.768, 4.851, 23.103], [2.855, 6.763, 23.215], [8.532, 10.211, 25.211], [0.31, 6.712, 24.144], [0.31, 10.211, 24.153], [6.336, 8.467, 24.112], [1.023, 4.96, 25.918], [4.239, 4.916, 23.125], [4.297, 1.465, 23.163], [7.306, 9.952, 18.994], [9.394, 4.97, 21.138], [3.792, 4.971, 19.256], [5.17, 6.937, 18.908], [9.748, 8.465, 24.854], [9.251, 8.459, 21.083], [3.39, 4.967, 25.03], [5.295, 9.858, 19.074], [5.147, 2.902, 18.743], [2.843, 10.15, 23.232], [7.799, 1.523, 19.255], [2.523, 6.689, 19.343], [3.78, 8.507, 18.885], [5.265, 10.223, 22.656], [1.023, 1.465, 25.927], [9.093, 1.378, 20.993], [7.682, 8.042, 19.607], [3.335, 8.879, 17.032], [10.13, 3.208, 20.403], [2.062, 3.212, 25.078], [1.022, 8.459, 25.925], [7.75, 10.215, 21.485], [1.978, 10.168, 21.325], [3.261, 5.115, 21.33], [10.28, 6.731, 20.38], [2.758, 3.247, 23.173], [5.834, 2.345, 13.464], [6.44, 1.002, 9.934], [8.512, 4.034, 13.973], [7.465, 8.872, 14.772], [2.084, 7.107, 11.769], [3.95, 4.897, 17.274], [0.46, 8.332, 17.679], [7.706, 6.426, 17.385], [3.377, 10.566, 15.229], [3.496, 1.313, 18.76], [9.056, 1.477, 16.685], [1.708, 4.248, 15.872], [5.86, 7.867, 12.987], [2.381, 3.474, 19.449], [6.541, 2.003, 15.919], [5.532, 10.407, 14.629], [9.36, 10.451, 12.212], [1.928, 9.753, 11.323], [3.925, 6.89, 15.119], [10.273, 2.216, 12.726], [3.675, 2.091, 16.392]]}, "run_times": ["melt and quench of 2 cells with the learned potential PET-MAD, 64 runs (165 atoms): 2,137 to 5,387 s each on 4 vCPUs (AMD EPYC, Intel Xeon).", "r²SCAN relaxation, 121 runs (165 atoms): 129 to 1,321 s each on 16 vCPUs (AMD EPYC, Intel Xeon).", "HSE06 single point, 4 runs (165 atoms): 450 to 978 s each on 16 vCPUs (AMD EPYC, Intel Xeon)."]}